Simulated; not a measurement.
{"formula": "VCrGe", "space_group": "Pnma", "property": "magnetocrystalline anisotropy and orbital moments", "method": {"name": "r²SCAN with spin–orbit coupling, in the projected form, by second variation, summed by tetrahedra, without the spins' canting", "program": "dft", "known_error": "On 20 ferromagnetic metals in our tests, given their measured structures and orders, it had the measured easy direction for 16 and the anisotropy constant within a factor of two for 10, but another order can reverse its sign. r²SCAN has no unique form for spins that can tilt. On 60 random magnets with small cells, in the DFT code but with smearing, older PAW data and coarser k-meshes, the spin–orbit part in its multicollinear form, which we trust less, differed from the projected form's by a median of 21%, and had the other sign for 6."}, "notes": ["These values belong to the calculated collinear order, which may well not be the real one, and another order would have others.", "The anisotropy field is 2K/M, the magnetic hardness is √(K/μ₀M²), and the bound on the energy product is for a coercivity as large as that field.", "The anisotropy is for 0 K, and includes the dipolar energy. We haven't tested the orbital moments against measurements.", "The remaining notes are on the crystal's structure and ground state.", "r²SCAN puts the magnetic metals Cr, Fe and Co too low in energy beside many of their compounds, so one that has been made can seem unstable, most of all where that element is among its competing phases.", "r²SCAN can give a metal moments that are too large, or that the real one lacks, and can choose the wrong order.", "r²SCAN's large moments on V or Cr made several metals' volumes over 5% too large in our tests."], "caution": "The crystal's structure or ground state is in some doubt; see the notes after the results.", "values": {"anisotropy_constant_MJ_per_m3": 0.1, "anisotropy_energy_meV_per_magnetic_atom": 0.014, "easy_axis": "a", "hard_axis": "c", "direction_is_clear_of_the_k_point_error": true, "anisotropy_field_T": 0.92, "magnetic_hardness_parameter": 1.28, "bound_on_the_energy_product_kJ_per_m3": 16, "spin_magnetisation_T": 0.28, "orbital_moments_μB": {"spins along a": {"V": -0.017, "Cr": -0.008}, "spins along b": {"V": -0.019, "Cr": -0.011}}}, "structure": {"cell": {"a": 5.351, "b": 4.047, "c": 7.862}, "sites": [["V", "4c", 0.0696, 0.25, 0.2327], ["Cr", "4c", 0.1897, 0.25, 0.5677], ["Ge", "4c", 0.1966, 0.25, 0.8925]], "relaxed_in": "r²SCAN", "starting_structure": "a guess, made by putting other elements into a known structure and scaling its cell"}, "ground_state": {"method": "r²SCAN", "program": "dft", "energy_above_hull_meV_per_atom": 60, "magnetic_order": "ferrimagnetic"}, "notes_on_the_results": {"notes": ["In the calculated order, spins are parallel out to 2.69 Å, and opposed in all of the Cr–V pairs at 2.71 Å and in all at 2.73 Å. The real crystal's pattern can be another.", "Spin–orbit coupling is added to the collinear state by second variation. In r²SCAN the spin moments within atomic spheres are V −1.70, Cr 2.75, Ge −0.05 μB. The magnetic atoms are taken to be those of V and Cr.", "The easiest direction is a. Spins along b cost 0.0137 meV per magnetic atom more, and along c, the hardest, 0.0176. The barrier between the first two is K = 0.103 MJ/m³, to within about 0.007 from the k-points and how they are summed.", "In meV per magnetic atom, the energy along b less that along a is made of −0.0067 from spin–orbit coupling in second variation with smearing, −0.0001 from removing the smearing and +0.0206 from the dipolar fields between the atoms (without a sample's shape). Half the change in each element's spin–orbit energy is V +0.0000, Cr −0.0127, Ge +0.0063. That splits what two elements cause together equally between them, and would add up to the first part if second order were exact.", "Orbital moments are means over a site's atoms, projected on orthogonalised (Löwdin) atomic orbitals, in second variation, and positive where parallel to the atom's spin.", "The dipolar part is summed over the spin density of the run without spin–orbit coupling. It leaves out each atom's field on itself, taking an atom to be all the points that lie nearest to it. With touching spheres as the atoms, it would be +0.0217 meV per magnetic atom, in place of +0.0206.", "In its projected form, r²SCAN sees the spin density only along the direction that is being tested, so a tilt of the spins away from that direction has no exchange field. Symmetry lets the spins cant when they lie along some of these directions. The projected form leaves out the energy of that canting, which can exceed the whole anisotropy, and reverse its sign.", "The finest k-mesh has 2,520 points. The directions' energies are summed on it by tetrahedra, which have no smearing but converge more slowly with the k-mesh. The density, the spin and orbital moments and the elements' shares have a Gaussian smearing of 0.1 eV. The PAW data and the cutoff, of 528 eV, are the defaults of the DFT code.", "The remaining notes are on the crystal's structure and ground state.", "The crystal's relaxation moved far from the starting structure."]}, "run_times": {"this_property": ["r²SCAN single point (12 atoms, 315 k-points, spin-polarised): 20 s on 8 vCPUs (Intel Xeon).", "NumPy and SciPy, dipolar sum over the spin density: 3 s on 8 vCPUs (Intel Xeon).", "r²SCAN single point with force-theorem magnetic anisotropy, continued from the converged state (12 atoms, 315 k-points, 2,520-point k-mesh for the non-self-consistent bands, spin-polarised): 3.5 min on 8 vCPUs (Intel Xeon).", "Together these used 31 vCPU-minutes."]}}